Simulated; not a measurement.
{"formula": "TbMnSi", "space_group": "Pnma", "property": "electric field gradients and quadrupole couplings", "method": {"name": "r²SCAN", "program": "our DFT code", "known_error": "In our tests on 74 crystals, none a known magnet or with a U, 83 quadrupole couplings lay typically 10% from the measured ones, but small ones can be far off, and in four salts with nearly degenerate d orbitals Fe's Mössbauer splittings were mostly 1.6 to 3 times too large."}, "notes": ["The gradients are for atoms at rest. Vzz is the tensor's principal value of largest size. A coupling is the size of eQVzz/h, for the isotope's tabulated quadrupole moment Q (Stone, IAEA, INDC(NDS)-0833, 2021).", "The gradients are those of the magnetic state, whose order, uneven filling of the orbitals or slight distortion can give a site a gradient or an asymmetry that the structure's symmetry forbids. Where it makes a site's atoms differ, the largest is given. An NQR line leaves out the hyperfine field of that order, which would split it.", "In our tests on five metals of lanthanides with 4f in the core, each relaxed in both codes, our DFT code's and VASP's gradients at atoms other than the lanthanide and Pt differed by up to a quarter, and small ones and their asymmetries by more.", "Any hyperfine field from the 4f moments of Tb is left out.", "The remaining notes are on the crystal's structure and ground state.", "A real form can lie above another if it is made at high pressure or temperature. DFT can also misrank two forms, as r²SCAN puts rutile above anatase, and hcp Co above bcc.", "Tb is calculated as trivalent, with its 4f electrons held in the core, so their moment and levels are left out. Its PAW file is pslibrary's, regenerated with an added f projector that was set by agreement with VASP.", "r²SCAN can give a metal moments that are too large, or that the real one lacks, and can choose the wrong order.", "r²SCAN's large moments on Mn made several metals' volumes over 5% too large in our tests."], "caution": "Some of these results are doubtful; see the notes after them.", "values": {"sites": {"Tb": {"Vzz_1e21_V_per_m2": null}, "Mn": {"Vzz_1e21_V_per_m2": 1.73, "asymmetry": 0.97, "isotope": "55Mn", "quadrupole_coupling_size_MHz": 13.8, "highest_NQR_line_MHz": 3.67}, "Si": {"Vzz_1e21_V_per_m2": 1.94, "asymmetry": 0.28}}}, "structure": {"cell": {"a": 7.005, "b": 4.141, "c": 7.955}, "sites": [["Tb", "4c", 0.0164, 0.25, 0.1846], ["Mn", "4c", 0.1457, 0.25, 0.5624], ["Si", "4c", 0.2805, 0.25, 0.8874]], "relaxed_in": "r²SCAN", "starting_structure": "a measured one from the Crystallography Open Database"}, "ground_state": {"method": "r²SCAN", "program": "our DFT code", "energy_above_hull_meV_per_atom": 12, "magnetic_order_without_4f_moments": "antiferromagnetic"}, "notes_on_the_results": {"notes": ["In 10²¹ V/m², Vzz comes out as +5.01 (asymmetry 0.94) at Tb. That isn't given as a value, since the 4f electrons are frozen as a round shell, which leaves out their own gradient.", "By Löwdin's projections, Mn's d orbitals hold 5.56 electrons, and dxy + dx²−y² − (dxz + dyz)/2 − dz² is +0.08, with z along the axis of Vzz. These counts move charge from anions to cations, so they compare only between sites with like neighbours, and to about 0.03 electron. A positive imbalance makes Vzz more positive, but uneven p orbitals, which aren't counted, often outweigh it.", "At Si, a coarser mesh of k-points may change the gradient by up to a quarter, or by 0.04 × 10²¹ V/m² where it is small.", "Where the asymmetry is near 1, Vzz's sign and axis say little.", "The remaining notes are on the crystal's structure and ground state.", "The crystal lies 12 meV per atom above another structure of this formula, a measured one (COD 1540847) in space group P4/nmm."]}, "run_times": {"this_property": ["Our DFT code, r²SCAN single point with electric field gradients, 2 runs (12 atoms, spin-polarised): 42 s (400 k-points) and 88 s (840 k-points) on 16 vCPUs (AMD EPYC).", "Our DFT code, r²SCAN single point (12 atoms, 400 k-points, spin-polarised): 55 s on 16 vCPUs (AMD EPYC).", "Together these used 49 vCPU-minutes."]}}